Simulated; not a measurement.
{"formula": "GdNi(SO4)(OH)3", "space_group": "Pnma", "property": "a calculation that gave no result", "of": {"calculation": "magnetocrystalline anisotropy", "settings": {"functional": "r2SCAN", "self-consistent": true}}, "method": {"name": "magnetocrystalline anisotropy, for the crystal as relaxed in r²SCAN+U (U = 2.4 eV on Ni)", "program": "dft"}, "notes": ["The remaining notes are on the crystal's structure and ground state.", "In our tests on oxides, the gap in r²SCAN with a U missed measured ones by 0.5 eV on average, and was about as often too wide as too narrow.", "r²SCAN+U can choose the wrong magnetic order, or give one to a crystal that really has none."], "caution": "The crystal's structure or ground state is in some doubt; see the notes after the results.", "structure": {"cell": {"a": 7.069, "b": 7.233, "c": 10.366}, "sites": [["Gd", "4c", 0.2413, 0.25, 0.197], ["Ni", "4a", 0, 0, 0], ["H", "4c", 0.2273, 0.25, 0.9246], ["H", "8d", 0.0225, 0.0514, 0.7638], ["S", "4c", 0.1221, 0.25, 0.5537], ["O", "4c", 0.0547, 0.25, 0.4173], ["O", "4c", 0.1252, 0.25, 0.9875], ["O", "4c", 0.4636, 0.25, 0.8548], ["O", "8d", 0.0457, 0.5638, 0.8094], ["O", "8d", 0.2378, 0.0818, 0.5753]], "relaxed_in": "r²SCAN+U (U = 2.4 eV on Ni)", "starting_structure": "a measured one from the Crystallography Open Database"}, "ground_state": {"method": "r²SCAN+U", "program": "dft", "energy_above_hull_meV_per_atom": 0, "magnetic_order": "antiferromagnetic", "kind_of_order_is_decided_in_this_method": false}, "notes_on_the_results": {"notes": ["The anisotropy is not settled, since the spins' response to spin–orbit coupling comes out unstable. An unstable response may be the method's fault, or the calculated collinear order may be no minimum.", "The remaining notes are on the crystal's structure and ground state.", "The magnetic order is undecided, since the lowest states are too close to rank with confidence.", "In rougher runs, whose k-points may differ, another magnetic order lies only 1.9 meV per Gd or Ni atom above the one that is given, and has a gap in r²SCAN+U that is about 0.4 eV narrower."]}, "run_times": {"this_calculation": ["r²SCAN single point with force-theorem magnetic anisotropy, stopped by an error, 3 runs (52 atoms, 24 k-points, spin-polarised): 3.7 to 33 min each on 16 vCPUs (AMD EPYC), summing to 41 min."]}}